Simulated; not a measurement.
{"property": "binding energies and charge levels of a defect pair", "host": "crystalline InGaZnO₄, with Ga and Zn ordered in rows", "formula": "InGaZnO4", "space_group": "P2/m", "defect": "Al on a site of Zn next to a vacancy of Ga", "symbol": "Al_Zn–v_Ga", "method": "The defects' values and the gaps are calculated by DFT, and not measured. The main ones are the hybrid HSE06's, with PBE0's and r²SCAN's beside them where those were obtained. The program is the DFT code (and for some runs version 0.2.0), a plane-wave PAW code, at 420 eV, with one mean-value k-point in each supercell. In every functional the cell is held at r²SCAN's lattice, and the host's sites and the distances between them are r²SCAN's. At each charge r²SCAN relaxed many starts in the small cell (sites, bonds made or broken, spins and random moves), and the best of those in the main cell. HSE06 then relaxed the best few at the charges that might be stable, with further starts where a carrier might settle on one atom. PBE0, whose gap is wider, relaxed HSE06's lowest states again. Charged cells have Kumagai and Oba's correction (Phys. Rev. B 89, 195205), by our own code, with the static permittivity. Band edges are the perfect crystal's in the same functional, a hybrid's from a coarse mesh plus r²SCAN's change to a fine one, and they aren't shifted to the measured gap. As a check of the size, r²SCAN's lowest structures were relaxed again in the large cell. There is no spin–orbit coupling, dispersion term or vibrational energy. Each run's spin is collinear and fixed. Open shells with no net spin were tried only on dangling bonds in a covalent crystal, or where some moments had turned over by themselves. Holes on separate anions were mostly tried only with parallel spins, so their net spin is undecided.", "known_error": "Against 60 measured levels of pairs, most of them in Si and none a deep one in an oxide, this method's HSE06 missed by 0.09 eV on average and by at most 0.42, so close levels or spins may be in the wrong order, and 14 of the 60 came out metastable or at or beyond a band's edge. Against 18 measured binding energies HSE06 missed by 0.21 eV on average and by at most 0.74, nearly always binding too strongly. Other functionals' values weren't checked against measurements. Levels in wide-gap oxides and nitrides are probably less sure, since they move with the share of exact exchange. The large cell moved about 95% of r²SCAN's levels and bindings by 0.09 eV or less, though it tends to move a layered host's further. Searching 61 defects again, with three times the random moves, found a lower state in HSE06 for 5 of them, by 0.2 to 0.5 eV, and at 7 of 183 stable charges.", "definitions": "The two parts are nearest neighbours of their kinds of site, and an interstitial lies beside its partner or on an atom beside it. A binding energy is the separate parts' energy less the pair's, so it's positive where they attract. At a fixed charge the parts share it in the cheapest way that their counted states allow, which may leave a hole (h⁺) or an electron (e⁻) to the crystal. At a given Fermi level each has its own stable charge, and electrons come and go at that level. A neutral defect is the lowest of its neutral state and its charged ones with their carriers given to the crystal, at the band's edge or self-trapped. Each charge has the lowest sites, shape and spin that were found for it, so a level may join states on unlike sites. Levels are thermodynamic. Stable charges, structures and unlabelled values are HSE06's. A level at or just beyond an edge is of a localised state, and may lie inside the real gap, above all where HSE06's is too narrow. Another functional's values are for the same charges, from its own valence band, and may lie outside its own gap. They're left out where no such state was obtained in it, or its lowest isn't counted. A state isn't counted if a carrier has over 30% of its weight spread on the far half of the atoms, so shallow, hydrogen-like levels are missing, and such a donor or acceptor shows as charged across the gap. Nor is one in which the host breaks down at an extreme charge, by joining its anions with more holes than the parts bring or by further atoms leaving their sites, though most that have a milder charge's shape do count, as do most pairs with v_O at +2. Such states weren't searched in full. A state's energy is its cell's less the perfect cell's, with its electrons exchanged at the valence band's top and no reservoir for its atoms. Its nearest atoms are in Å from its middle. An atom's moment is the spin in its share of the cell, which can be a neighbour's dangling bond's. A small v is a vacancy.", "notes_with_values_in_HSE06_unless_they_name_another_method": ["Some of these results are doubtful; see the notes after them."], "band_gap_eV": {"HSE06": 2.98, "PBE0": 3.68, "r2SCAN": 1.78}, "binding_energies": {"at_fixed_charge": [{"reaction": "Al_Zn(+1) + v_Ga(0) → Al_Zn–v_Ga(+1)", "binding_eV": {"HSE06": 0.73, "PBE0": 0.73, "r2SCAN": 0.7, "r2SCAN_in_the_large_cell": 0.72}}, {"reaction": "Al_Zn(+1) + v_Ga(-3) → Al_Zn–v_Ga(-2)", "binding_eV": {"HSE06": 1.41, "PBE0": 1.41, "r2SCAN": 1.39, "r2SCAN_in_the_large_cell": 1.4}}], "by_fermi_level_in_HSE06": [{"fermi_level": "the valence band's top", "reaction": "Al_Zn(+1) + v_Ga(0) → Al_Zn–v_Ga(+1)", "binding_eV": {"HSE06": 0.73}}, {"fermi_level": "mid-gap", "reaction": "Al_Zn(+1) + v_Ga(0) + 3 e⁻ → Al_Zn–v_Ga(-2)", "binding_eV": {"HSE06": 0.95}}, {"fermi_level": "the conduction band's bottom", "reaction": "Al_Zn(+1) + v_Ga(-3) → Al_Zn–v_Ga(-2)", "binding_eV": {"HSE06": 1.41}}], "between_neutral_defects_in_HSE06": {"binding_eV": {"HSE06": 2.1}, "with_their_carriers_in_the_crystal": ["Al_Zn(+1)"]}}, "stable_charges_in_HSE06": [1, -2], "charge_transition_levels": [{"transition": "(+1/-2)", "above_valence_band_eV": {"HSE06": 1.42, "PBE0": 1.8, "r2SCAN": 0.43, "r2SCAN_in_the_large_cell": 0.43}, "below_conduction_band_in_HSE06_eV": 1.57}], "levels_of_metastable_charges_between": [{"transition": "(+1/0)", "above_valence_band_eV": {"HSE06": 1.61, "r2SCAN": 0.32}, "below_conduction_band_in_HSE06_eV": 1.37}, {"transition": "(0/-1)", "above_valence_band_eV": {"HSE06": 1.25, "r2SCAN": 0.28}, "below_conduction_band_in_HSE06_eV": 1.73}, {"transition": "(-1/-2)", "above_valence_band_eV": {"HSE06": 1.39, "PBE0": 1.78, "r2SCAN": 0.68, "r2SCAN_in_the_large_cell": 0.68}, "below_conduction_band_in_HSE06_eV": 1.6}], "parts_alone": {"Al_Zn": {"stable_charges_in_HSE06": [1], "charge_transition_levels": []}, "v_Ga": {"stable_charges_in_HSE06": [0, -3], "charge_transition_levels": [{"transition": "(0/-3)", "above_valence_band_eV": {"HSE06": 1.64, "PBE0": 2.03, "r2SCAN": 0.66, "r2SCAN_in_the_large_cell": 0.66}, "below_conduction_band_in_HSE06_eV": 1.34}], "levels_of_metastable_charges_between": [{"transition": "(0/-1)", "above_valence_band_eV": {"HSE06": 1.85, "PBE0": 2.24, "r2SCAN": 0.33, "r2SCAN_in_the_large_cell": 0.33}, "below_conduction_band_in_HSE06_eV": 1.13}, {"transition": "(-1/-2)", "above_valence_band_eV": {"HSE06": 1.47, "PBE0": 1.85, "r2SCAN": 0.66, "r2SCAN_in_the_large_cell": 0.66}, "below_conduction_band_in_HSE06_eV": 1.51}, {"transition": "(-2/-3)", "above_valence_band_eV": {"HSE06": 1.61, "PBE0": 2.0, "r2SCAN": 0.99, "r2SCAN_in_the_large_cell": 0.98}, "below_conduction_band_in_HSE06_eV": 1.37}]}}, "states": [{"method": "HSE06", "charge": 1, "stable_for_fermi_levels_eV": [0.0, 1.42], "net_spin_μB": 1, "structure": "One O lies between the sites, with 1 O at 1.31 Å and 1 In at 2.35 Å. One Al lies on a 5-fold site of Zn, with 5 O at 1.80 to 1.97 Å. A 4-fold site of O is empty, 1.13 Å from the O and 4.78 Å from the Al. A 5-fold site of Ga is empty, 1.42 Å from the O and 3.11 Å from the Al. The two empty sites are 1.94 Å apart. Those two atoms are 4.29 Å apart. Its largest moments, in μB, are 0.55 on O and 0.39 on O.", "energy_eV": {"HSE06": 6566.723}, "of_which_Kumagai_Oba_correction_eV": -0.046, "nearest_atoms": ["O 0.57 0.70 0.99", "Al -0.19 -1.54 -2.59", "O 1.22 1.24 -0.01", "O -0.10 0.26 -2.59", "O 1.43 -2.37 -2.69", "O -0.14 -1.83 -0.74", "O -1.85 -2.43 -2.59", "O -0.28 -1.54 -4.56", "O -1.97 1.49 -0.50", "In 1.58 1.46 2.97", "In -1.98 1.45 3.03", "In -0.21 -1.64 3.15", "O -0.20 2.24 3.83", "O 1.39 -0.47 3.84", "O 3.18 0.43 1.90", "Zn 3.18 0.31 -0.09", "O -1.81 -0.49 3.97", "O 1.52 3.34 1.93", "Zn 1.42 3.34 -0.05", "Zn -1.82 1.31 -2.52"], "next_state_found": {"method": "HSE06", "higher_by_eV": {"HSE06": 1.28}, "net_spin_μB": 3, "structure": "One Al lies on a 5-fold site of Zn, with 5 O at 1.80 to 1.97 Å. A 5-fold site of Ga is empty, 3.10 Å from the Al. Its largest moments, in μB, are 0.88 on O, 0.87 on O and 0.82 on O."}}, {"method": "HSE06", "charge": 0, "stable_for_fermi_levels_eV": null, "net_spin_μB": 0, "structure": "One Al lies on a 5-fold site of Zn, with 5 O at 1.80 to 1.97 Å. A 5-fold site of Ga is empty, 3.12 Å from the Al. Of the host's other atoms, these have drawn together: O–O from 2.91 to 1.47 Å. Of the host's other atoms, these have drawn apart: O–In from 2.21 to 2.93 Å.", "energy_eV": {"HSE06": 6568.337}, "of_which_Kumagai_Oba_correction_eV": 0}, {"method": "HSE06", "charge": -1, "stable_for_fermi_levels_eV": null, "net_spin_μB": 1, "structure": "One Al lies on a 5-fold site of Zn, with 5 O at 1.79 to 1.96 Å. A 5-fold site of Ga is empty, 3.13 Å from the Al. Its largest moments, in μB, are 0.88 on O.", "energy_eV": {"HSE06": 6569.588}, "of_which_Kumagai_Oba_correction_eV": 0.294}, {"method": "HSE06", "charge": -2, "stable_for_fermi_levels_eV": [1.42, 2.98], "net_spin_μB": 0, "structure": "One Al lies on a 5-fold site of Zn, with 5 O at 1.79 to 1.95 Å. A 5-fold site of Ga is empty, 3.13 Å from the Al.", "energy_eV": {"HSE06": 6570.975}, "of_which_Kumagai_Oba_correction_eV": 0.879, "nearest_atoms": ["Al 0.01 -0.98 -1.22", "O 0.06 0.81 -1.30", "O 1.63 -1.83 -1.30", "O 0.06 -1.27 0.63", "O -1.68 -1.87 -1.19", "O -0.09 -1.04 -3.17", "O 1.79 2.00 0.74", "O -0.03 0.95 3.37", "O -1.86 2.09 0.85", "Ga 1.61 1.88 -1.12", "Zn -1.63 1.89 -1.13"], "next_state_found": {"method": "HSE06", "higher_by_eV": {"HSE06": 0.08}, "net_spin_μB": 0, "structure": "One Al lies on a 5-fold site of Zn, with 4 O at 1.75 to 1.84 Å. A 5-fold site of Ga is empty, 3.38 Å from the Al. Of the host's other atoms, these have drawn together: O–In from 3.38 to 2.45 Å."}}], "search": {"charges_tried": [-4, -3, -2, -1, 0, 1, 2], "r2SCAN_relaxations_in_the_small_cell": 374, "r2SCAN_relaxations_in_the_main_cell": 34, "HSE06_relaxations": 29}, "host_crystal": {"lattice": "relaxed in r²SCAN", "primitive_cell_Å": ["6.6339 0.0247 0.0277", "-1.6478 2.8541 0.0000", "1.6985 0.9806 8.6079"], "atoms_Å": ["Ga 1.6543 2.8578 0.0470", "In 1.6927 2.8800 5.5759", "Ga 0.0327 1.9216 2.4968", "O 1.6350 2.8467 2.2002", "O 0.0520 1.9327 0.3436", "O 6.6606 1.9428 4.4664", "O 5.0066 0.9878 6.7130", "Zn 1.6929 0.9774 8.5639", "In 5.0097 2.8923 5.5897", "Zn 3.3403 1.9285 2.5878", "O 5.0529 2.9173 2.3209", "O 3.2680 1.8868 0.2505", "O 3.3670 1.9440 4.5695", "O 1.6662 0.9620 6.5822"], "static_permittivity_in_r2SCAN_xx_yy_zz": [9.2, 9.1, 17.2], "supercells": {"small": {"atoms": 84, "nearest_image_Å": 9.9}, "main": {"atoms": 168, "nearest_image_Å": 13.2, "matrix": [[-2, -3, 1], [0, 3, -1], [-1, -3, -1]], "k_point": [0.147, 0.187, -0.292]}, "large": {"atoms": 336, "nearest_image_Å": 17.3}}}, "notes_on_the_results": {"notes_with_values_in_HSE06_unless_they_name_another_method": ["Al_Zn–v_Ga(+1) has more of the host's atoms off their sites than at -2, so its further carriers may be held by the rearranged host as much as by the defect.", "Al_Zn–v_Ga(-2) is metastable: in r²SCAN the same atoms are 0.19 eV lower as another defect, which isn't counted and wasn't itself searched. There: One Al lies on a 5-fold site of Ga, with 5 O at 1.81 to 1.98 Å. A 5-fold site of Zn is empty, 3.12 Å from the Al.", "In r²SCAN, at some Fermi levels, the atoms of Al_Zn–v_Ga are lower as another defect of charge -1, which isn't counted. There: One Zn lies on a 5-fold site of Ga, with 5 O at 1.99 to 2.07 Å. One Al lies on a 5-fold site of Zn, with 5 O at 1.79 to 1.98 Å. A 5-fold site of Zn is empty, 3.09 Å from the Zn and 3.16 Å from the Al. Those two atoms are 3.28 Å apart. Its largest moments, in μB, are 0.51 on O and 0.15 on O.", "Al_Zn–v_Ga(+2) has a state in which atoms of the host have joined or left their sites to take the further holes, which isn't counted. It would lie under the less positive charges for a Fermi level below 1.05 eV.", "v_Ga(0) has more of the host's atoms off their sites than at -3, so its further carriers may be held by the rearranged host as much as by the defect.", "In r²SCAN, at some Fermi levels, the atoms of v_Ga are lower as another defect of charge +1, which isn't counted. There: One O lies 0.59 Å from a 5-fold site of Ga, with 1 O at 1.28 Å. A 4-fold site of O is empty, 1.86 Å from the O. Its largest moments, in μB, are 0.96 on O, 0.43 on O, 0.23 on O and 0.23 on O.", "v_Ga(+1) has a state in which atoms of the host have joined or left their sites to take the further holes, which isn't counted. It would lie under the less positive charges for a Fermi level below 1.30 eV."]}, "run_times": ["search of many r²SCAN relaxations, four at a time, in the small cell, 12 runs (83 to 84 atoms): 949 to 3,836 s each on 16 vCPUs (AMD EPYC).", "r²SCAN relaxation, in the main cell, 35 runs: 64 to 333 s each on 8 vCPUs (AMD EPYC, Intel Xeon).", "HSE06 band edges, in the primitive cell (14 atoms): 20 s on 32 vCPUs (AMD EPYC).", "r²SCAN band edges, in the primitive cell, 2 runs (14 atoms): 8 to 75 s each on 32 vCPUs (AMD EPYC).", "HSE06 relaxation, in the main cell, 30 runs: 7 to 36 s each on one H100.", "r²SCAN relaxation, in the large cell: 64 s on 32 vCPUs (AMD EPYC).", "r²SCAN relaxation, in the large cell, 3 runs: 7 to 16 s each on one H100.", "PBE0 relaxation, in the main cell, 4 runs: 7 to 13 s each on one H100.", "PBE0 band edges, in the primitive cell (14 atoms): 19 s on 32 vCPUs (AMD EPYC)."]}